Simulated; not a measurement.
{"formula": "YPd4CuIn2", "space_group": "R-3m", "property": "electric field gradients and quadrupole couplings", "method": {"name": "r²SCAN", "program": "our DFT code", "known_error": "In our tests on 74 crystals, 83 quadrupole couplings of various elements lay typically 10% from the measured ones, and within 25% four times in five, though small ones can be far off."}, "notes": ["The gradients are for atoms at rest. Vzz is the tensor's principal value of largest size. A coupling is the size of eQVzz/h, for the isotope's tabulated quadrupole moment Q (Stone, IAEA, INDC(NDS)-0833, 2021). A site's number counts its element's sites in the structure's order.", "Spin–orbit coupling is left out, which can move the gradients at and beside In. In our tests it moved some heavy elements' by next to nothing, and Bi's in Bi₂Se₃ by over half."], "caution": "Some of these results are doubtful; see the notes after them.", "values": {"sites": {"Y": {"Vzz_1e21_V_per_m2": -2.8, "asymmetry": 0.0}, "Pd1": {"Vzz_1e21_V_per_m2": 5.62, "asymmetry": 0.0, "isotope": "105Pd", "quadrupole_coupling_size_MHz": 89.8, "highest_NQR_line_MHz": 26.9}, "Pd2": {"Vzz_1e21_V_per_m2": -0.69, "asymmetry": 0.0, "isotope": "105Pd", "quadrupole_coupling_size_MHz": 11.0, "highest_NQR_line_MHz": 3.3}, "Cu": {"Vzz_1e21_V_per_m2": -0.55, "asymmetry": 0.0, "Vzz_axis": "along c (towards a neighbouring Pd)", "isotope": "63Cu", "quadrupole_coupling_size_MHz": 2.91, "highest_NQR_line_MHz": 1.45}, "In": {"Vzz_1e21_V_per_m2": 7.43, "asymmetry": 0.0, "isotope": "115In", "quadrupole_coupling_size_MHz": 139, "highest_NQR_line_MHz": 23.1}}}, "structure": {"cell": {"a": 4.569, "c": 23.097}, "sites": [["Y", "3a", 0, 0, 0], ["Pd", "6c", 0, 0, 0.1268], ["Pd", "6c", 0, 0, 0.3892], ["Cu", "3b", 0, 0, 0.5], ["In", "6c", 0, 0, 0.2448]], "relaxed_in": "r²SCAN", "starting_structure": "a calculated one from the Alexandria database"}, "ground_state": {"method": "r²SCAN", "program": "our DFT code", "energy_above_hull_meV_per_atom": 53, "magnetic_order": "none"}, "notes_on_the_results": {"notes": ["At Cu, a coarser mesh of k-points changes the gradient by 20%.", "By Löwdin's projections, Cu's d orbitals hold 9.77 electrons, and dxy + dx²−y² − (dxz + dyz)/2 − dz² is +0.03, with z along the axis of Vzz. These counts move charge from anions to cations, so they compare only between sites with like neighbours, and to about 0.03 electron. A positive imbalance makes Vzz more positive, but uneven p orbitals, which aren't counted, often outweigh it.", "The gradient at Pd1 and Pd2 is what is left of large parts that cancel. In our repeats of gradients over 0.3 × 10²¹ V/m² that passed our other checks, our DFT code's and VASP's sizes differed by over a quarter at 3 of 36 sites of Pd and 12 of 55 of Pt.", "At Y, Pd1, Pd2 and In, a coarser mesh of k-points may change the gradient by up to a quarter, or by 0.04 × 10²¹ V/m² where it is small."]}, "run_times": {"this_property": ["Our DFT code, r²SCAN single point with electric field gradients (8 atoms, 2,916 k-points): 15 s on 16 vCPUs (AMD EPYC).", "Our DFT code, r²SCAN single point with electric field gradients (8 atoms, 1,372 k-points): 28 s on 4 vCPUs (AMD EPYC).", "Our DFT code, r²SCAN single point (8 atoms, 784 k-points): 27 s on 4 vCPUs (AMD EPYC).", "Together these used 7.7 vCPU-minutes."]}}